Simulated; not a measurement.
{"formula": "Ca2InBiSb", "space_group": "P2_1/m", "property": "Mössbauer parameters", "of": {"nucleus": "121Sb"}, "method": {"name": "r²SCAN+rVV10", "program": "dft", "known_error": "In our tests its isomer shifts missed 16 measured ones by 0.5 mm/s on average, and its quadrupole couplings missed 83 measured ones of various elements, three of them Sb's, by 10% in the median."}, "notes": ["The parameters are for atoms at rest. Velocities are for the γ ray of 37.13 keV. The coupling is eQVzz, for the ground level's tabulated quadrupole moment Q of −543 mb (Stone, IAEA, INDC(NDS)-0833, 2021).", "The isomer shift is against InSb, from the density at the nucleus by a straight line that is fitted to the measured shifts of 16 sites. In our tests that line put InSb itself at +0.47 mm/s, and not at zero. How well it ranks similar crystals hasn't been tested.", "Spin–orbit coupling is left out, which can move the gradients at and beside In, Bi and Sb. In our tests it moved some heavy elements' by next to nothing, and Bi's in Bi₂Se₃ by over half."], "structure": {"cell": {"a": 8.662, "b": 4.512, "c": 8.73, "beta": 116.11}, "sites": [["Ca", "2e", 0.037, 0.25, 0.3213], ["Ca", "2e", 0.5726, 0.25, 0.7089], ["In", "2e", 0.6152, 0.25, 0.0837], ["Bi", "2e", 0.1488, 0.25, 0.9937], ["Sb", "2e", 0.7237, 0.25, 0.4408]], "relaxed_in": "r²SCAN+rVV10", "starting_structure": "a calculated one from the Alexandria database"}, "values": {"sites": {"Sb": {"isomer_shift_mm_per_s": 1.36, "quadrupole_coupling_mm_per_s": -9.17, "Vzz_1e21_V_per_m2": 20.9, "asymmetry": 0.28, "Vzz_axis": "towards a neighbouring In"}}}, "ground_state": {"method": "r²SCAN+rVV10", "program": "dft", "energy_above_hull_meV_per_atom": 32, "magnetic_order": "none"}, "notes_on_the_results": {"notes": ["By Löwdin's projections, Sb's valence shell holds 1.53 s and 4.12 p electrons, of which the p orbital along the axis of Vzz holds 1.19 electrons, and the two across it 1.47 each on average. These counts move charge from anions to cations, so they compare only between sites with like neighbours, and to about 0.03 electron. In our tests such counts followed large changes of a gradient, but not always those of about 10%. In a few test crystals an s electron was worth about −19 mm/s of shift, and a p electron +1."]}, "run_times": {"this_property": ["r²SCAN+rVV10 single point with electric field gradients, 2 runs (10 atoms): 22 s (600 k-points) and 39 s (1,248 k-points) on 16 vCPUs (AMD EPYC).", "r²SCAN+rVV10 single point (10 atoms, 288 k-points): 19 s on 16 vCPUs (AMD EPYC).", "Together these used 21 vCPU-minutes."]}}